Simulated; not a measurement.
{"formula": "AgAu2Al2", "space_group": "P-1", "property": "electric field gradients and quadrupole couplings", "method": {"name": "r²SCAN", "program": "dft", "known_error": "These runs use's own PAW data, which differ from the ground state's."}, "notes": ["The gradients are for atoms at rest. Vzz is the tensor's principal value of largest size. A coupling is the size of eQVzz/h, for the isotope's tabulated quadrupole moment Q (Stone, IAEA, INDC(NDS)-0833, 2021). A site's number counts its element's sites in the structure's order.", "Spin–orbit coupling is left out, which can move the gradients at and beside Au. In our tests it moved some heavy elements' by next to nothing, and Bi's in Bi₂Se₃ by over half."], "caution": "Some of these results are doubtful; see the notes after them.", "values": {"sites": {"Ag": {"Vzz_1e21_V_per_m2": 4.46, "asymmetry": 0.59}, "Au1": {"Vzz_1e21_V_per_m2": 14.0, "asymmetry": 0.63, "Vzz_axis": "at 74° to its shortest bond (to Al)", "isotope": "197Au", "quadrupole_coupling_size_MHz": 185, "highest_NQR_line_MHz": 98.7}, "Au2": {"Vzz_1e21_V_per_m2": 13.2, "asymmetry": 0.39, "Vzz_axis": "at 50° to its shortest bond (to Al)", "isotope": "197Au", "quadrupole_coupling_size_MHz": 175, "highest_NQR_line_MHz": 89.8}, "Al1": {"Vzz_1e21_V_per_m2": 2.32, "asymmetry": 0.58, "isotope": "27Al", "quadrupole_coupling_size_MHz": 8.22, "highest_NQR_line_MHz": 2.33}, "Al2": {"Vzz_1e21_V_per_m2": 0.8, "asymmetry": 0.94, "isotope": "27Al", "quadrupole_coupling_size_MHz": 2.83, "highest_NQR_line_MHz": 0.754}}}, "structure": {"cell": {"a": 5, "b": 5.04, "c": 7.148, "alpha": 78.62, "beta": 75.91, "gamma": 78.5}, "sites": [["Ag", "2i", 0.1231, 0.2398, 0.1999], ["Au", "2i", 0.1181, 0.2566, 0.6127], ["Au", "2i", 0.4662, 0.4256, 0.8228], ["Al", "2i", 0.2931, 0.9308, 0.9112], ["Al", "2i", 0.3345, 0.7766, 0.5089]], "relaxed_in": "r²SCAN", "starting_structure": "a calculated one from the Alexandria database"}, "ground_state": {"method": "r²SCAN", "program": "dft", "energy_above_hull_meV_per_atom": 84, "magnetic_order": "none"}, "notes_on_the_results": {"notes": ["By Löwdin's projections in the DFT code, Au1's d orbitals hold 9.63 electrons, and dxy + dx²−y² − (dxz + dyz)/2 − dz² is −0.04, with z along the axis of Vzz; Au2's d orbitals hold 9.63 electrons, and dxy + dx²−y² − (dxz + dyz)/2 − dz² is −0.08, with z along the axis of Vzz. These counts move charge from anions to cations, so they compare only between sites with like neighbours, and to about 0.03 electron. A positive imbalance makes Vzz more positive, but uneven p orbitals, which aren't counted, often outweigh it.", "The gradient at Au1 and Au2 is less sure than the known error says. Those of linear gold(I) were 11 to 38% too small, and those of square-planar gold(III) up to 1.9 mm/s off, most of all where the measured one is near zero.", "At Ag, Al1 and Al2, a coarser mesh of k-points may change the gradient by up to a quarter, or by 0.04 × 10²¹ V/m² where it is small.", "Where the asymmetry is near 1, Vzz's sign and axis say little."]}, "run_times": {"this_property": ["r²SCAN single point with electric field gradients (10 atoms, 2,448 k-points): 2.7 min on 16 vCPUs (Intel Xeon).", "r²SCAN single point with electric field gradients on a coarser k-mesh as a check (10 atoms, 1,183 k-points): 51 s on 16 vCPUs (Intel Xeon).", "r²SCAN single point (10 atoms, 576 k-points): 24 s on 16 vCPUs (AMD EPYC).", "Together these used 63 vCPU-minutes."]}}